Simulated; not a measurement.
{"fragment": "H2", "formula": "H2", "covered_by": "H*, 9 in the cell, or 7.8 a nm²", "face": "NiSi₂(111)", "about": "Part of a network of reactions for the thermal atomic layer deposition of NiSi2 on itself. The slab was cut from the crystal at rev-vdW-DF2's lattice (a = 5.437 Å), and is 10.9 Å thick, with its lowest 50% of atoms held and Si outermost. In rev-vdW-DF2 it had the lowest surface energy of 18 endings of 9 low-index faces that aren't polar, each in its smallest cell, at chemical potentials midway between those of the film's equilibria with its two neighbouring solids. In rev-vdW-DF2's tests of this slab with Cl, CO and an adatom, a finer k-mesh than the energies' moved an energy of adsorption by up to 0.02 eV (2.5%), a wider cell (where the site was the same) by 0.009 eV (1.1%), and more held layers by 0.01 eV (1.2%), where the percentages are of those energies' mean size.", "method": "Plane-wave PAW DFT in our DFT code. rev-vdW-DF2 made the structures and vibrations, from starts that learned potentials proposed, and r²SCAN+rVV10, optB88-vdW and RPBE are single points on those structures. optB88-vdW is close kin to rev-vdW-DF2, so their agreement shows little. RPBE has no dispersion, so it binds large fragments too weakly, to the slab and to each other. A star marks what is adsorbed. Energies are electronic, with no zero-point energy unless they say so. PET-MAD ran with D3 dispersion. The slab is Ni36Si72, with its lowest 54 atoms held, in a cell of 1.15 nm² by 27.5 Å, with a dipole correction. Its k-mesh is 2×2 shifted for structures and 3×3 shifted for energies, which are extrapolated from a Gaussian smearing of 0.2 eV. Each energy had a search for lower electronic states. rev-vdW-DF2's also tested for a magnet, and the other methods have spin only where it found one. In a bond or a structure the slab's atoms are marked (s) and the layer's (l), and z is from the slab's highest atom under the layer alone. Atoms count as bonded within 1.22 times the sum of their covalent radii plus 0.1 Å, and hollows of different stacking aren't told apart. Wavenumbers are with the slab held still, so by the reduced mass the stretch of a bond to one of its atoms is too low, by up to about half where that atom is much the lighter. The layer is held still too, so the stretch of a heavy atom's bond to one of its light atoms can be several times too low. The layer's copies are spectators, and whatever the equation names is added to them. Every structure has that same count, which stay whole on the slab but are arranged anew, and its energy is taken against the layer alone, as its own search arranged it, which needn't be the lowest way. What is added can squeeze the spectators into the rest of a small cell, which can cost more than on a wide face at this coverage. Only a metal atom that is added, bare or in a complex, may bond to spectators, and not if one of its ligands is their like. Any other bond to one counts as another species, and so as another step. Whether such a layer would form, or last at a process's temperature, isn't tested here.", "the_layer_alone_in_rev-vdW-DF2": {"copies_by_their_bonds": {"H to 1 Si": 9}}, "known_errors": ["Against 9 binding energies of H, O and small molecules on Ru, Rh and Ir, derived from measurements, the mean absolute error was 0.33 eV (29% of the mean size) in rev-vdW-DF2, 0.49 (43%) in r²SCAN+rVV10, 0.33 (29%) in optB88-vdW and 0.29 (25%) in RPBE. In rev-vdW-DF2, all of them were too strong. RPBE's error is mostly that of NH₃ and two alkanes, which it binds too weakly or not at all. In rev-vdW-DF2, 7 differences between them of over 0.2 eV (0.61 on average) were 25% off, and 100% had the right sign. So rev-vdW-DF2 missed our pass mark (0.2 eV and 25%, with differences under 50% off and 85% right in sign). Trends between faces are barely tested. No measured case had a halogen, a precursor or a large ligand, or was on Mo or a compound.", "That check is of clean faces. Among spectators only two values were checked, water's binding among O on Ru and CO's barrier to burning among O on Rh (with 0.44 of a layer, against the measured 0.5), and the mean absolute error was 0.18 eV (20% of the mean size) in rev-vdW-DF2, 0.33 (37%) in r²SCAN+rVV10, 0.18 (21%) in optB88-vdW and 0.27 (30%) in RPBE. These are too few for a pass.", "A lower arrangement may exist. A fragment that is no step's reactant has seldom had such a start.", "Of 161 random states and tops on covered faces, a search twice as long from another seed found one lower by over 0.1 eV for 29 (18%), by 1.12 eV at most, and only a higher one for 25. It found one for 1 of the 2 that had none.", "In 14 random cases with no spin in the narrower cells, VASP's r²SCAN+rVV10 gave the saddles' heights over their two ends within 0.008 eV of this program's on average (1.0% of their mean size), and 0.04 eV at worst."], "search": "The learned potential PET-MAD relaxed 56 starts, and then 32 changes to the lowest. The starts brought the free molecule down onto the layer or into a hole in it, or took its poses from the clean face, so a lower form may lie behind a barrier. Some were set aside, as it left the surface (1 start). Another learned potential relaxed the lowest again. DFT relaxed 3 of the proposed structures.", "reaction": "H2(g) → H2*", "its_energy_eV": {"covered": {"rev-vdW-DF2": -0.05, "r²SCAN+rVV10": -0.03, "optB88-vdW": -0.06, "RPBE": 0.01, "range": "0.07 eV, of values near zero (0.03 eV without RPBE)", "signs": "too near zero to tell"}, "clean": {"rev-vdW-DF2": -0.05, "r²SCAN+rVV10": -0.04, "optB88-vdW": -0.06, "RPBE": 0.02}}, "rise_from_the_clean_face_eV": {"rev-vdW-DF2": 0.0, "r²SCAN+rVV10": 0.01, "optB88-vdW": 0.01, "RPBE": -0.01, "range": "0.02 eV, of values near zero (0.01 eV without RPBE)", "signs": "too near zero to tell"}, "in_rev-vdW-DF2": {"bonded": "it lies clear of the slab", "bonded_on_the_clean_face": "no bond to the slab", "bonds_to_the_slab_Å": "none, and the nearest contact is 3.81 Å", "own_bonds_Å": {"H1–H2": 0.75}, "bader_charge_e": -0.01, "bader_charges_e": {"H1": -0.0, "H2": -0.0}, "work_function_eV": {"the_layer_alone": 4.84, "with_it": 4.83}, "wavenumbers_cm-1": "79 80 88 111 125 4287", "to_the_nearest_spectators_Å": ["H2–H(l) 2.73", "H2–H(l) 2.77", "H2–H(l) 2.78"], "structure_Å": "H1 0.00 0.00 3.88; H2 -0.01 -0.01 3.13; H(l) -1.91 -1.11 1.50; H(l) 0.02 2.24 1.50; H(l) 1.96 -1.11 1.50"}, "run_times": ["a search for a fragment's layers with the learned potential PET-MAD (135 atoms): 2,853 s on 16 vCPUs (AMD EPYC).", "anneals by molecular dynamics, and relaxations with a learned potential, and not DFT (117 atoms): 87 s on one shared H100.", "relaxations with a learned potential, and not DFT, 2 runs (117 to 119 atoms): 1 s each on one shared H100.", "rev-vdW-DF2 relaxation of a slab in our DFT code, 7 runs (117 to 119 atoms): 74 to 427 s each on 16 vCPUs (AMD EPYC, Intel Xeon).", "rev-vdW-DF2 single point on a slab in our DFT code, with a search for lower electronic states, 4 runs (117 to 119 atoms): 33 to 423 s each on 16 vCPUs (AMD EPYC, Intel Xeon).", "a search for a fragment's poses with the learned potential PET-MAD (110 atoms): 163 s on 16 vCPUs (Intel Xeon).", "a search for a fragment's poses among spectators with the learned potential PET-MAD (119 atoms): 434 s on 16 vCPUs (Intel Xeon).", "r²SCAN+rVV10 single point on a slab in our DFT code, with a search for lower electronic states, 2 runs (117 to 119 atoms): 256 to 357 s each on 16 vCPUs (Intel Xeon).", "optB88-vdW single point on a slab in our DFT code, with a search for lower electronic states, 2 runs (117 to 119 atoms): 65 to 199 s each on 16 vCPUs (Intel Xeon).", "RPBE single point on a slab in our DFT code, with a search for lower electronic states, 2 runs (117 to 119 atoms): 34 to 84 s each on 16 vCPUs (AMD EPYC, Intel Xeon).", "rev-vdW-DF2 force constants of an adsorbate by finite differences in our DFT code (119 atoms): 279 s on 16 vCPUs (Intel Xeon)."]}